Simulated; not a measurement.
{"series": "Guests making the same hops into vacancies of amorphous Ta₅₀Si₂₀N₃₀, in which only the guest changes", "guest": "Ag", "host": "amorphous Ta₅₀Si₂₀N₃₀", "what": "One Ag atom on a site of Ta, hopping into a vacancy of that site's element beside it. A real glass needn't diffuse by vacancies, which can close up, above all when it's warm.", "method": "Plane-wave PAW DFT in our DFT code, in neutral cells at the host's own lattice, with a Gaussian smearing of 0.1 eV and no vibrational terms. r²SCAN relaxed the atoms to about 0.025 eV/Å, and ran climbing-image elastic bands to 0.06, at the one k-point (¼, ¼, ¼) and without the program's default test that a top has only one unstable direction. Its energies are single points with a search for lower electronic states, on a shifted 2×2×2 mesh, with a smooth cutoff centred on 510 eV, and are extrapolated to no smearing. PBEsol and RPBE have the same structures, scaled to the host's volume in that functional, with no relaxation or search of their own, so a very low barrier can come out negative. They start from r²SCAN's state, or for a foreign guest from V to Ni afresh, with a moment on it.", "search": "The learned potential PET-MAD-S 1.6 tried 24 random vacancies, each with up to three of its nearest like atoms. 23 stayed open at both ends of a hop with a barrier, and each took its easiest such hop. r²SCAN ran 12 of them for the host's own atom, and these are among those that it confirmed. So they aren't a fair sample of all its sites, and probably favour that atom over a guest. A guest starts from that atom's band. The potential also relaxed three bowed paths for it, and r²SCAN ran the lowest that went another way, if that was about as low. Other neighbours' hops, and the vacancy's way back round the guest, weren't tried.", "definitions": "The substitution energy is that of exchanging a host atom for the guest, with both elements as reservoirs. It and the binding count from any lower state to which the host relaxed once its atom was put back (host_settled_by_eV). A vacancy's formation energy is against its own element too. The binding is positive where the guest makes the vacancy cheaper to form. The barrier is the path's top over its start. The activation over the host's own atom is the guest's barrier, less that atom's on the same hop and less the binding. An element's reference is its crystal, relaxed in each functional: face-centred cubic Ag; body-centred cubic Ta. A rate is (kT/h) exp(−barrier/kT), with that prefactor assumed, for a guest that is already at the start. It ignores the hop back, and so is no rate of diffusion. Neighbours lie within 0.45 Å of the sum of the two covalent radii. Charges and volumes are Bader's, and are null where the program warned of unstable basins at or beside the guest, and for Be, whose charges proved erratic. Moments are Hirshfeld's, and in a host that is otherwise no magnet a small one on the cell alone may be an artefact. atoms_near lists those within 3.6 Å of the guest, by their x, y and z from it in Å. band is at the one k-point, and gives each image's distance of the guest from its start in Å, and its energy in eV. Of the other bands, an unfinished one was usually stopped as too high, so its top is no saddle, and one to no well ends under 0.05 eV below its top. band's_warnings are the program's own codes. estimated_change_at_a_relaxed_volume_eV comes from the pressures and the bulk modulus, and isn't included in any value.", "lab_check": "This sort of host hasn't been checked. In metallic glasses, changes between guests in the main method's mean activation over the host's own atom missed those in measured activation energies of diffusion by 105% of their size.", "known_errors": "Sites differ, and one guest's barriers in one host scatter by a median 60% of their mean. A missed path leaves a barrier too high. Twice as many bowed paths from another seed moved 48 barriers by a mean of 0.000 eV (0.0% of their mean size). Going from the one k-point to the mesh moved 1309 barriers of voids and vacancies by a mean of 0.05 eV (5% of their mean size), and a 3×3×3 mesh then moved 16 voids' barriers by a mean of 0.02 eV (1% of their mean size). VASP's r²SCAN, on the same structures, differed from 23 barriers by a mean of 0.005 eV (0.5% of their mean size). The test of a top's order left 13 voids' barriers unchanged, 12 of them in metallic glasses. Three more, in trial cells of nitrides, gave no comparison, as the repeat found a lower start. No larger cell was tried.", "the_host": {"cells": "3 periodic cells with no surface, chosen from four or five for a low energy and no strong Bragg peak, though so small a cell can be partly ordered or demixed. Learned potentials quenched them from the melt (NEP89, under 1 GPa, at about 9, 30 and 100 K/ps), with springs to keep hot anions from pairing. The learned PET-MAD-S 1.6 annealed each briefly and kept whichever of 750 or more local disturbances, swaps of unlike atoms among them, lowered it, and r²SCAN relaxed it to about zero stress. Such a glass can still settle further, and a deposited film can be more porous, less pure or crystalline.", "atoms_in_a_cell": {"N": 33, "Si": 22, "Ta": 55}, "in_r²SCAN_without_spin": {"density_g_cm3": 12.28, "one_cell's_rough_bulk_modulus_GPa": 220, "states_at_the_Fermi_level_per_eV_and_atom": 0.37, "mean_Bader_charges_e": {"N": -1.72, "Si": -0.85, "Ta": 1.37}}}, "over_the_hops": {"on_Ta_sites": {"substitution_energy_eV": {"count": 4, "mean": {"r²SCAN": 2.35, "PBEsol": 2.29, "RPBE": 2.12}, "r²SCAN's_range": [2.09, 2.57], "r²SCAN's_standard_error": 0.12, "methods'_agreement_beyond_0.05_eV": {"on_each_member's_sign": {"agree": 4, "disagree": 0}, "on_each_pair's_order": {"agree": 4, "disagree": 0, "too_close_to_tell": 2}}}, "binding_to_the_vacancy_eV": {"count": 2, "mean": {"r²SCAN": 0.53, "PBEsol": 0.44, "RPBE": 0.55}, "r²SCAN's_range": [0.38, 0.68], "r²SCAN's_standard_error": 0.15, "methods'_agreement_beyond_0.05_eV": {"on_each_member's_sign": {"agree": 2, "disagree": 0}, "on_each_pair's_order": {"agree": 1, "disagree": 0}}}, "barrier_eV": {"count": 2, "mean": {"r²SCAN": 0.55, "PBEsol": 0.58, "RPBE": 0.53}, "r²SCAN's_range": [0.32, 0.77], "r²SCAN's_standard_error": 0.22, "methods'_agreement_beyond_0.05_eV": {"on_each_member's_sign": {"agree": 2, "disagree": 0}, "on_each_pair's_order": {"agree": 1, "disagree": 0}}}, "activation_over_the_host's_own_atom_eV": {"count": 2, "mean": {"r²SCAN": -1.91, "PBEsol": -1.75, "RPBE": -1.78}, "r²SCAN's_range": [-2.22, -1.59], "r²SCAN's_standard_error": 0.32, "methods'_agreement_beyond_0.05_eV": {"on_each_member's_sign": {"agree": 2, "disagree": 0}, "on_each_pair's_order": {"agree": 1, "disagree": 0}}}}}, "hops": [{"hop": 1, "cell": 1, "between_sites_of": "Ta", "no_barrier": "From both sites the guest relaxed to within 1 Å of one place, so it makes no hop between them.", "no_binding": "The guest's places with and without the vacancy are 1.1 Å apart, so the difference between two sites might count as binding.", "doubts": ["At the start, the guest lies over 1 Å from its place in the hop of the host's own atom."], "substitution_energy_eV": {"r²SCAN": 2.54, "PBEsol": 2.35, "RPBE": 2.3}, "barrier_of_the_host's_own_atom_eV": {"r²SCAN": 1.83, "PBEsol": 1.65, "RPBE": 1.61}, "vacancy's_formation_energy_with_no_guest_eV": {"r²SCAN": 1.97, "PBEsol": 2.22, "RPBE": 1.62}, "in_r²SCAN": {"with_no_vacancy": {"distance_from_the_site_Å": 0.3, "neighbours": {"N": {"count": 2, "shortest_Å": 2.42, "mean_Å": 2.46}, "Si": {"count": 3, "shortest_Å": 2.55, "mean_Å": 2.64}, "Ta": {"count": 6, "shortest_Å": 2.82, "mean_Å": 3.06}}, "charge_e": -0.18, "volume_Å³": 17.2, "moment_μB": 0.0}, "at_the_start": {"neighbours": {"N": {"count": 1, "shortest_Å": 2.24, "mean_Å": 2.24}, "Si": {"count": 2, "shortest_Å": 2.82, "mean_Å": 2.87}, "Ta": {"count": 6, "shortest_Å": 2.84, "mean_Å": 3.16}}, "charge_e": -0.1, "volume_Å³": 19.2, "moment_μB": 0.0, "atoms_near": "N -1.75 1.39 -0.02; Si -1.89 -1.36 1.58; Ta 0.64 -2.65 0.78; Ta 2.22 -0.87 -1.55; Si 2.52 -0.76 1.26; Ta 2.55 1.68 0.34; Ta -0.80 2.91 -0.96; Si 0.11 -0.43 -3.15; N 1.34 2.19 1.95; N -2.87 -1.07 -1.28; Si -0.57 -0.35 3.41; Ta -1.98 -2.80 -0.69; Ta -3.54 0.35 0.07"}}}, {"hop": 2, "cell": 1, "between_sites_of": "Ta", "barrier_eV": {"r²SCAN": 0.32, "PBEsol": 0.31, "RPBE": 0.28}, "end_over_start_eV": {"r²SCAN": 0.24, "PBEsol": 0.15, "RPBE": 0.17}, "substitution_energy_eV": {"r²SCAN": 2.19, "PBEsol": 2.15, "RPBE": 1.95}, "binding_to_the_vacancy_eV": {"r²SCAN": 0.38, "PBEsol": 0.32, "RPBE": 0.44}, "activation_over_the_host's_own_atom_eV": {"r²SCAN": -2.22, "PBEsol": -2.18, "RPBE": -2.11}, "barrier_of_the_host's_own_atom_eV": {"r²SCAN": 2.17, "PBEsol": 2.18, "RPBE": 1.96}, "vacancy's_formation_energy_with_no_guest_eV": {"r²SCAN": 1.05, "PBEsol": 1.35, "RPBE": 0.87}, "log10_of_the_hop's_rate_per_s": {"100 °C": {"r²SCAN": 8.5, "PBEsol": 8.7, "RPBE": 9.1, "spread": 0.6}, "400 °C": {"r²SCAN": 10.7, "PBEsol": 10.8, "RPBE": 11.0, "spread": 0.3}}, "in_r²SCAN": {"with_no_vacancy": {"distance_from_the_site_Å": 0.3, "neighbours": {"N": {"count": 2, "shortest_Å": 2.45, "mean_Å": 2.49}, "Si": {"count": 4, "shortest_Å": 2.86, "mean_Å": 2.9}, "Ta": {"count": 7, "shortest_Å": 3.08, "mean_Å": 3.14}}, "charge_e": 0.03, "volume_Å³": 17.2, "moment_μB": 0.0}, "at_the_start": {"neighbours": {"N": {"count": 2, "shortest_Å": 2.48, "mean_Å": 2.5}, "Si": {"count": 3, "shortest_Å": 2.65, "mean_Å": 2.74}, "Ta": {"count": 8, "shortest_Å": 3.05, "mean_Å": 3.34}}, "charge_e": 0.11, "volume_Å³": 18.1, "moment_μB": 0.0, "atoms_near": "N -0.66 2.06 -1.21; N 0.99 -1.26 1.93; Si -1.39 -2.18 -0.59; Si -2.35 -0.66 1.29; Si -0.94 1.45 2.22; N 1.82 -2.17 -0.97; Ta -0.18 0.92 -2.91; Ta 0.38 -2.01 -2.46; Si 3.04 1.08 0.45; Ta 1.77 0.58 2.72; Ta 2.67 -0.48 -1.91; Ta 2.85 -1.43 0.96; N 1.91 1.42 -2.37; Ta 1.20 3.00 -1.14; N -1.29 -0.81 -3.16; Ta -1.50 3.18 0.33; Ta -0.59 -1.03 3.37"}, "at_the_top": {"neighbours": {"N": {"count": 1, "shortest_Å": 2.22, "mean_Å": 2.22}, "Si": {"count": 3, "shortest_Å": 2.41, "mean_Å": 2.57}, "Ta": {"count": 3, "shortest_Å": 3.06, "mean_Å": 3.15}}, "charge_e": 0.03, "volume_Å³": 19.4, "moment_μB": 0.0, "atoms_near": "N 0.73 1.85 -1.00; Si -1.25 -0.82 1.90; Si 0.03 -2.45 -0.43; Si 0.41 1.28 2.46; Ta -0.13 3.01 0.55; Ta 1.21 0.71 -2.73; Si -2.49 1.82 0.07; N 0.08 -1.02 -2.96; Ta -2.47 -2.23 0.09; N 2.33 -1.42 2.13"}, "moving_most_across_the_top": "the guest", "at_the_end": {"neighbours": {"N": {"count": 1, "shortest_Å": 2.37, "mean_Å": 2.37}, "Si": {"count": 4, "shortest_Å": 2.47, "mean_Å": 2.64}, "Ta": {"count": 4, "shortest_Å": 2.9, "mean_Å": 3.15}}, "charge_e": -0.01, "volume_Å³": 17.8, "moment_μB": 0.0}, "jump_Å": 2.37, "neighbours_left_behind": 8, "other_atoms_that_moved_over_1_Å": [], "band": [[0.0, 0.0], [0.3, 0.04], [0.6, 0.14], [1.1, 0.32], [1.4, 0.35], [0.34], [2.1, 0.26], [2.4, 0.24]], "moved_with_spin": false, "rise_in_the_cell's_pressure_from_start_to_top_GPa": 0.36, "estimated_change_at_a_relaxed_volume_eV": {"barrier": -0.01}}}, {"hop": 3, "cell": 2, "between_sites_of": "Ta", "no_barrier": "The guest hardly rests at its start, as its path rises by under 0.05 eV, on the band or in the single points.", "no_binding": "The pair falls from its start with hardly any barrier, so that is no resting place.", "substitution_energy_eV": {"r²SCAN": 2.57, "PBEsol": 2.55, "RPBE": 2.36}, "barrier_of_the_host's_own_atom_eV": {"r²SCAN": 1.39, "PBEsol": 1.46, "RPBE": 1.3}, "vacancy's_formation_energy_with_no_guest_eV": {"r²SCAN": 1.2, "PBEsol": 1.54, "RPBE": 0.99}, "in_r²SCAN": {"with_no_vacancy": {"distance_from_the_site_Å": 0.5, "neighbours": {"N": {"count": 1, "shortest_Å": 2.23, "mean_Å": 2.23}, "Si": {"count": 3, "shortest_Å": 2.39, "mean_Å": 2.61}, "Ta": {"count": 7, "shortest_Å": 2.82, "mean_Å": 3.09}}, "charge_e": -0.06, "volume_Å³": 16.0, "moment_μB": 0.0}, "at_the_start": {"neighbours": {"N": {"count": 2, "shortest_Å": 2.21, "mean_Å": 2.28}, "Si": {"count": 3, "shortest_Å": 2.5, "mean_Å": 2.59}, "Ta": {"count": 4, "shortest_Å": 2.93, "mean_Å": 3.29}}, "charge_e": 0.21, "volume_Å³": 17.6, "moment_μB": 0.0, "atoms_near": "N 0.97 -1.84 -0.76; N -0.93 1.84 1.12; Si 0.91 -0.29 2.31; Si -1.63 -0.24 -1.99; Si 0.07 1.42 -2.29; Ta -2.69 0.93 0.69; N 2.83 0.42 -0.82; Ta 2.84 1.20 1.10; Ta -0.38 -2.68 -2.10; Ta 2.74 -1.45 -1.68; N 1.98 2.92 0.27"}}}, {"hop": 4, "cell": 3, "between_sites_of": "Ta", "doubts": ["Some of these results are doubtful; see the notes after them."], "barrier_eV": {"r²SCAN": 0.77, "PBEsol": 0.86, "RPBE": 0.79}, "end_over_start_eV": {"r²SCAN": 0.79, "PBEsol": 0.73, "RPBE": 0.75}, "substitution_energy_eV": {"r²SCAN": 2.09, "PBEsol": 2.13, "RPBE": 1.86}, "binding_to_the_vacancy_eV": {"r²SCAN": 0.68, "PBEsol": 0.57, "RPBE": 0.67}, "activation_over_the_host's_own_atom_eV": {"r²SCAN": -1.59, "PBEsol": -1.32, "RPBE": -1.45}, "barrier_of_the_host's_own_atom_eV": {"r²SCAN": 1.68, "PBEsol": 1.61, "RPBE": 1.57}, "log10_of_the_hop's_rate_per_s": {"100 °C": {"r²SCAN": 2.5, "PBEsol": 1.3, "RPBE": 2.3, "spread": 1.2}, "400 °C": {"r²SCAN": 7.4, "PBEsol": 6.7, "RPBE": 7.3, "spread": 0.7}}, "in_r²SCAN": {"with_no_vacancy": {"distance_from_the_site_Å": 0.2, "neighbours": {"N": {"count": 1, "shortest_Å": 2.32, "mean_Å": 2.32}, "Si": {"count": 4, "shortest_Å": 2.56, "mean_Å": 2.76}, "Ta": {"count": 7, "shortest_Å": 2.77, "mean_Å": 3.13}}, "charge_e": -0.19, "volume_Å³": 17.1, "moment_μB": 0.0}, "at_the_start": {"neighbours": {"N": {"count": 1, "shortest_Å": 2.39, "mean_Å": 2.39}, "Si": {"count": 4, "shortest_Å": 2.6, "mean_Å": 2.71}, "Ta": {"count": 6, "shortest_Å": 2.98, "mean_Å": 3.24}}, "charge_e": -0.09, "volume_Å³": 18.8, "moment_μB": 0.0, "atoms_near": "N 0.93 0.64 -2.11; Si -2.33 -1.16 -0.15; Si 1.57 -0.01 2.09; Si -0.62 -2.60 0.61; Si -1.64 -0.28 -2.34; Ta 1.94 -2.20 0.49; N 1.75 2.43 0.22; Ta -1.51 0.46 2.72; Ta -0.33 2.14 -2.30; Ta 2.80 0.06 -1.79; N -1.47 2.30 1.96; Ta 0.80 2.50 2.16; Ta -0.69 -2.78 -1.91; N -0.76 3.35 -0.74"}, "at_the_top": {"neighbours": {"N": {"count": 1, "shortest_Å": 2.54, "mean_Å": 2.54}, "Si": {"count": 2, "shortest_Å": 2.46, "mean_Å": 2.54}, "Ta": {"count": 5, "shortest_Å": 2.9, "mean_Å": 3.24}}, "charge_e": -0.01, "volume_Å³": 18.9, "moment_μB": 0.0, "atoms_near": "Si -1.20 -2.14 -0.17; N -0.32 1.49 2.03; Si -0.46 -1.13 -2.32; N 0.44 2.56 -0.76; N 2.05 -0.23 -2.00; Ta -0.37 -0.34 2.86; Ta 0.95 1.34 -2.41; Si -2.60 1.68 -0.12; N 2.91 1.60 0.28; Ta -0.53 3.20 0.98; Ta 1.98 1.70 2.22; Si 0.55 -3.40 0.64; Si 2.66 -0.83 2.13; Ta -2.34 0.72 -2.58"}, "moving_most_across_the_top": "the guest", "at_the_end": {"neighbours": {"N": {"count": 1, "shortest_Å": 2.58, "mean_Å": 2.58}, "Si": {"count": 3, "shortest_Å": 2.43, "mean_Å": 2.58}, "Ta": {"count": 6, "shortest_Å": 2.9, "mean_Å": 3.14}}, "charge_e": -0.24, "volume_Å³": 19.2, "moment_μB": 0.0}, "jump_Å": 2.14, "neighbours_left_behind": 7, "other_atoms_that_moved_over_1_Å": [], "band": [[0.0, 0.0], [0.2, 0.04], [0.5, 0.23], [0.8, 0.46], [1.1, 0.73], [1.4, 0.79], [1.8, 0.72], [2.0, 0.69], [2.1, 0.7], [2.1, 0.7]], "other_bands'_tops_eV": ["0.79"], "moved_with_spin": false, "rise_in_the_cell's_pressure_from_start_to_top_GPa": 0.23, "estimated_change_at_a_relaxed_volume_eV": {"barrier": 0.0}}, "notes_on_the_results": {"doubts": ["The end lies under 0.05 eV below the top, on the band or in the single points, so the guest may fall straight back."]}}], "run_times": ["r²SCAN relaxations and elastic bands in our DFT code, for a hop into a vacancy, 8 runs (109 atoms): 17 to 45 s each on one H200.", "searches for lower electronic states, and single points in r²SCAN, PBEsol and RPBE, in our DFT code, 15 runs (109 to 110 atoms): 35 to 133 s each on one H200.", "a search for paths on the learned potential PET-MAD-S 1.6, 4 runs (109 atoms): 59 to 868 s each on 4 vCPUs (AMD EPYC).", "r²SCAN relaxations in our DFT code, of a guest on the host's site, 4 runs (110 atoms): 279 to 420 s each on 8 vCPUs (AMD EPYC).", "r²SCAN relaxation of an element's crystal in our DFT code, 2 runs (1 atoms): 8 to 11 s each on 8 vCPUs (AMD EPYC).", "PBEsol relaxation of an element's crystal in our DFT code, 2 runs (1 atoms): 6 to 8 s each on 8 vCPUs (AMD EPYC).", "RPBE relaxation of an element's crystal in our DFT code, 2 runs (1 atoms): 7 to 9 s each on 8 vCPUs (AMD EPYC)."]}